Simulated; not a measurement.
{"subject": "Diffusion of one Pb adatom on Ru(10-10)", "series": ["Adatoms on Ru(10-10), in which the adatom changes", "Pb adatoms on metals' hcp (10-10) faces, in which the substrate's metal changes"], "substrate": "The cell has Ru₆₄ and one adatom, in 10.76 × 8.49 Å at 90°, and is 23.3 Å high. It was cut from the hcp crystal (a = 2.691 Å in PBEsol, and r²SCAN+rVV10's c/a of 1.577), with close-packed rows along x, and its lowest 24 atoms are held. The clean slab was relaxed in each semilocal method, also from one random shake, which found nothing lower by over 0.02 eV. No other reconstruction was tried, whatever the real face does.", "method": {"PBEsol": "Plane-wave PAW in the DFT code, with a cutoff of 420 eV (the middle of a smooth one), 3 × 4 k-points shifted off Γ, Gaussian smearing of 0.15 eV extrapolated to zero, and a dipole correction. Sites and saddles were run without spin, unless a test of each found a lower magnetic state. Each site and saddle is converged to 0.03 eV/Å on DFT's own forces, and each saddle's DFT curvature along its path is negative or nearly zero, unless a doubt says otherwise. Forces had an SCF tolerance of 1e-6 eV an atom, which is looser than the default. Each energy had the default, and the program's search for lower electronic states. In a magnetic slab that search keeps the order of the slab's moments.", "r²SCAN+rVV10": "Converged in the same way at its own lattice constant (+0.2%), with a cutoff of 450 eV. Its points began at PBEsol's, and it had no search of its own for other sites or paths.", "RPBE": "Converged in the same way at its own lattice constant (+1.6%), with a cutoff of 420 eV. Its points began at PBEsol's, and it had no search of its own for other sites or paths.", "search": "The learned potential PET-MAD-S v1.6.0 and then PET-OMAD-S v1.0.0, corrected to this case's 23 PBEsol points, proposed the structures. From 10 unlike places it found 1 site and traced 2 paths between sites, and 5 exchanges with one surface atom, of which DFT followed the lowest if it came within about 0.6 eV of the hops. Every energy here is DFT's, but which sites a saddle joins, and the stability of each point in other directions, rest on that corrected potential. An exchange that DFT didn't follow can still end far below the adatom's lowest site.", "left_out": "The energies have no zero-point or thermal part, and no spin–orbit coupling. The cell is neutral, and the surface has no defects but those named."}, "known_errors": ["Against 87 measured barriers on flat faces, mostly of metals, r²SCAN+rVV10's median error is 26% (0.08 eV), more often too high than too low, which misses our mark of 20%. Between cases that share an adatom or a substrate and differ by over 0.1 eV, it has the right order in 169 of 186 pairs, with a mean error of 47% of the mean difference. The measurements have errors too, and those of different laboratories sometimes differ severalfold. On the 67 that all three have, the median errors are 25% in r²SCAN+rVV10, 26% in PBEsol and 19% in RPBE.", "Against 26 measured adsorption energies of metal atoms, nearly all on metals, r²SCAN+rVV10's median error is 26% (0.53 eV; always guessing the measured median gives 15%), and it binds too strongly in 21. That misses our mark of 10%.", "A harder search from other starts, begun on another potential, was made for 24 random cases of this sort. It changed none of 31 barriers by over 0.03 eV, and 2 more had a value in only one of the searches. Rearranged structures are only met by chance, and it met one over 0.1 eV below the usual search's lowest in 1 of those cases. In one its lowest site was 1.6 eV (20%) higher.", "In 15 random cases on flat metals, two more layers with a finer k-mesh and more vacuum changed barriers by a mean of 0.01 eV (2% of their mean size) and at most 0.03 eV, and adsorption energies by a mean of 0.04 eV (1% or less of their mean size) and at most 0.14 eV. In 1 case the larger cell gave no barrier. In one more the two cells' lowest sites were unlike structures, 2.8 eV apart.", "In 11 random cases on flat metals, a wider cell changed barriers by a mean of 0.01 eV (3% of their mean size) and at most 0.07 eV, and adsorption energies by a mean of 0.04 eV (1% of their mean size) and at most 0.11 eV. In one more the two cells' lowest sites were unlike structures, 1.1 eV apart."], "meanings": "An adsorption energy is from the clean slab and the free atom, and is negative where the atom binds. A barrier for hopping is the highest saddle on the lowest route that was found from the adatom's lowest site to a copy of it, less that site's energy. A structure counts as rearranged, and not as a site, if an atom of the slab has left its place, or if the adatom lies over 2 Å below where it would touch the slab from above (by covalent radii).", "doubts": ["Some of these results are doubtful; see the notes after them."], "energies_eV": {"barrier for hopping, in the easiest direction": {"PBEsol": 0.185, "r²SCAN+rVV10": 0.238, "RPBE": 0.172}, "barrier for hopping, in any other direction": {"PBEsol": 1.023, "r²SCAN+rVV10": 1.03, "RPBE": 0.841}, "adsorption energy": {"PBEsol": -5.057, "r²SCAN+rVV10": -4.923, "RPBE": -4.071}}, "agreement_between_methods": ["The barrier for hopping spans 0.066 eV among these 3 methods, or 33% of their mean size.", "The adsorption energy spans 0.986 eV among these 3 methods, or 21% of their mean size.", "They agree on the sign of each energy that more than one of them gives."], "rates_per_second": {"about": "At 25, 100, 250 and 400 °C, for crossing one copy of that saddle from the site that its barrier counts from, by transition-state theory with no tunnelling or recrossing. Every method takes PBEsol's prefactors, which treat the adatom alone, on a held slab, as a quantum harmonic oscillator. The prefactors haven't been checked against measurements, and an error of 0.1 eV in a barrier changes a rate 49-fold at 25 °C and 5.6-fold at 400 °C.", "hopping, in the easiest direction": {"prefactor": "1.8e12, 1.8e12, 1.8e12, 1.8e12 (from vibrations of 1.0, 2.1 and 3.1 THz at the site, and 1.1 and 3.3 THz across the saddle)", "note": "The barrier is under 3 kT from 400 °C in RPBE. The motion is then no longer by separate hops, and the rate is only a scale.", "PBEsol": "1.3e9, 5.6e9, 2.9e10, 7.3e10", "r²SCAN+rVV10": "1.7e8, 1.1e9, 9.1e9, 2.9e10", "RPBE": "2.2e9, 8.5e9, 3.9e10, 9.2e10", "fastest_over_slowest": "13, 7.8, 4.3, 3.1"}, "hopping, in any other direction": {"prefactor": "1.3e12, 1.3e12, 1.3e12, 1.3e12 (from vibrations of 1.0, 2.1 and 3.1 THz at the site, and 1.5 and 3.4 THz across the saddle)", "PBEsol": "6.6e-6, 2.0e-2, 1.8e2, 2.8e4", "r²SCAN+rVV10": "5.0e-6, 1.6e-2, 1.5e2, 2.5e4", "RPBE": "7.9e-3, 5.7e0, 1.0e4, 6.5e5", "fastest_over_slowest": "1.6e3, 3.6e2, 66, 26"}}, "routes_in_PBEsol": {"barrier for hopping, in the easiest direction": "The route runs along the close-packed rows. On the corrected potential the route has 1 move, of 2.7 Å, and advances by (-2.7, 0.0) Å.", "barrier for hopping, in any other direction": "The route runs across the close-packed rows. On the corrected potential the route has 1 move, of 4.2 Å, and advances by (0.0, -4.2) Å."}, "sites_and_saddles_in_PBEsol": {"lowest site": {"place": "a long bridge, in the trough", "nearest_neighbours_A": "2 Ru at 2.82, 2 Ru at 2.88", "height_over_the_clean_slab's_outermost_atom_A": 1.85, "most_displaced_atom_of_the_slab": "Ru, by 0.04 Å", "adatom's_Bader_charge_e": 0.31, "adatom's_Hirshfeld_moment_muB": 0.0, "change_in_the_work_function_eV": -0.22, "atoms_around_the_adatom_A": "Pb 0.00 0.00 0.00; Ru 0.00 2.14 -1.83; Ru 0.00 -2.14 -1.83; Ru -1.37 0.00 -2.53; Ru 1.37 0.00 -2.53; Ru -2.70 2.13 -1.84; Ru 2.70 -2.13 -1.84; Ru 2.70 2.13 -1.84; Ru -2.70 -2.13 -1.84"}, "saddle of the hop in the easiest direction": {"energy_over_the_lowest_site_eV": 0.185, "place": "a hollow of the trough", "nearest_neighbours_A": "1 Ru at 2.67, 3 Ru at 3.11, 1 Ru at 3.12", "height_over_the_clean_slab's_outermost_atom_A": 1.87, "most_displaced_atom_of_the_slab": "Ru, by 0.14 Å", "adatom's_Bader_charge_e": 0.31, "adatom's_Hirshfeld_moment_muB": 0.0, "change_in_the_work_function_eV": -0.21, "adatom's_rough_share_of_the_motion_along_the_path": 0.97, "atoms_around_the_adatom_A": "Pb 0.00 0.00 0.00; Ru -0.01 0.01 -2.67; Ru 1.33 -2.12 -1.84; Ru -1.34 -2.12 -1.84; Ru 1.33 2.13 -1.84; Ru -1.34 2.13 -1.84; Ru 2.69 0.01 -2.52; Ru -2.70 0.01 -2.52"}, "saddle of the hop in another direction": {"energy_over_the_lowest_site_eV": 1.023, "place": "a short bridge, on a row", "nearest_neighbours_A": "2 Ru at 2.69", "height_over_the_clean_slab's_outermost_atom_A": 2.35, "most_displaced_atom_of_the_slab": "Ru, by 0.04 Å", "adatom's_Bader_charge_e": 0.38, "adatom's_Hirshfeld_moment_muB": 0.0, "change_in_the_work_function_eV": -0.38, "adatom's_rough_share_of_the_motion_along_the_path": 0.96, "atoms_around_the_adatom_A": "Pb 0.00 0.00 0.00; Ru -1.36 0.00 -2.32; Ru 1.37 0.00 -2.32; Ru 0.00 2.11 -3.00; Ru 0.00 -2.12 -3.00; Ru -2.68 2.11 -3.00; Ru -2.68 -2.12 -3.00; Ru 2.69 2.11 -3.00; Ru 2.69 -2.12 -3.00; Ru 0.00 0.00 -4.56"}}, "clean_surface": {"work_function_eV": {"PBEsol": 4.86, "r²SCAN+rVV10": 4.87, "RPBE": 4.57}, "top_layer's_d_band_centre_from_the_Fermi_level_eV": {"PBEsol": {"Ru": -1.56}}, "largest_Hirshfeld_moment_of_an_atom_muB": {"PBEsol": 0.0, "r²SCAN+rVV10": 0.99, "RPBE": 0.15}}, "free_atom": {"moment_muB": {"PBEsol": 2.0, "r²SCAN+rVV10": 2.0, "RPBE": 2.0}, "has_fractional_occupations_in": ["PBEsol"]}, "notes_on_the_results": {"doubts": ["For the lowest site and clean slab, the program warned in RPBE that it couldn't confirm the electronic state as the lowest.", "The clean slab is magnetic in r²SCAN+rVV10 (up to 0.99 μB on an atom) and RPBE (up to 0.15 μB on an atom), but not in PBEsol. That magnetism may be an error of the functional, which its values then carry."]}, "run_times": ["r²SCAN+rVV10 relaxation of a bulk metal in the DFT code (2 atoms): 12 s on 8 vCPUs (AMD EPYC).", "r²SCAN+rVV10 relaxation of a clean slab (64 atoms): 2,455 s on 16 vCPUs (AMD EPYC).", "PBEsol relaxation of a bulk metal in the DFT code (2 atoms): 8 s on 8 vCPUs (AMD EPYC).", "PBEsol relaxation of a clean slab, 2 runs (64 atoms): 76 to 280 s each on 16 vCPUs (AMD EPYC).", "search for sites and paths on the learned potential PET-MAD-S v1.6.0 (65 atoms): 134 s on 8 vCPUs (Intel Xeon).", "PBEsol single points that steer the search in the DFT code, 2 runs (65 atoms): 14 to 15 s each on one H100.", "search for sites and paths on the learned potential PET-OMAD-S v1.0.0, corrected to the DFT points so far, 2 runs (65 atoms): 145 to 260 s each on 8 vCPUs (AMD EPYC).", "PBEsol points that settle a minimum, and its search for lower states, in the DFT code (65 atoms): 30 s on one H100.", "PBEsol points that settle a saddle, and its search for lower states, in the DFT code, 3 runs (65 atoms): 35 to 50 s each on one H100.", "PBEsol single point of a clean slab, with the search for lower states, in the DFT code (64 atoms): 304 s on 16 vCPUs (AMD EPYC).", "PBEsol states of a free atom in the DFT code (1 atoms): 67 s on 8 vCPUs (AMD EPYC).", "PBEsol single points for the adatom's vibrations in the DFT code, 3 runs (65 atoms): 18 to 25 s each on one H100.", "r²SCAN+rVV10 single point of a clean slab, with the search for lower states, in the DFT code (64 atoms): 448 s on 16 vCPUs (AMD EPYC).", "r²SCAN+rVV10 states of a free atom in the DFT code (1 atoms): 122 s on 8 vCPUs (AMD EPYC).", "r²SCAN+rVV10 points that settle a minimum, and its search for lower states, in the DFT code (65 atoms): 39 s on one H100.", "r²SCAN+rVV10 points that settle a saddle, and its search for lower states, in the DFT code, 2 runs (65 atoms): 79 to 96 s each on one H100.", "RPBE relaxation of a bulk metal in the DFT code (2 atoms): 8 s on 8 vCPUs (AMD EPYC).", "RPBE relaxation of a clean slab, 2 runs (64 atoms): 275 to 700 s each on 16 vCPUs (AMD EPYC).", "RPBE single point of a clean slab, with the search for lower states, in the DFT code (64 atoms): 971 s on 16 vCPUs (AMD EPYC).", "RPBE states of a free atom in the DFT code (1 atoms): 34 s on 8 vCPUs (AMD EPYC).", "RPBE points that settle a minimum, and its search for lower states, in the DFT code (65 atoms): 46 s on one H100.", "RPBE points that settle a saddle, and its search for lower states, in the DFT code, 2 runs (65 atoms): 48 to 82 s each on one H100."]}